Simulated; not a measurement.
{"formula": "URu3B2", "space_group": "P6/mmm", "property": "plasma frequency and Fermi velocity", "method": {"name": "r²SCAN", "program": "The DFT code and BoltzTraP2 26.3.1", "known_error": "In our tests on 28 metals, its plasma frequencies missed the measured ones by 13% in the median and were mostly too high, most of all in the magnets Fe and FeSn, at 1.7 and 2.6 times the measured."}, "notes": ["BoltzTraP2 interpolated the bands from 228 irreducible k-points. The sums over the Fermi surface are at 300 K, without spin–orbit coupling. The plasma frequency is Drude's, unscreened. All electrons are taken to have one mean free path λ, which isn't calculated. Correlations that make electrons heavier are left out.", "In reality an actinide's 5f bands are much changed by spin–orbit coupling and by correlation, which are left out, so these figures are only a rough guide wherever those bands reach the Fermi level.", "These are the figures of the magnetic order that is given, and can change much with that order.", "The remaining notes are on the crystal's structure and ground state.", "A partly filled 5f shell has several states in r²SCAN, and a calculation can end in one that is up to 0.1 eV per atom above the lowest, with another gap and another ranking of the magnetic orders. In our tests, r²SCAN's volumes for metals with moments on uranium ran from 4% too small to 7% too large.", "DFT can miss strong correlation in the 5f bands of uranium, so the real states at the Fermi level may be quite different.", "r²SCAN can give a metal moments that are too large, or that the real one lacks, and can choose the wrong order."], "caution": "The crystal's structure or ground state is in some doubt; see the notes after the results.", "values": {"plasma_frequency_eV": 3.32, "rms_fermi_velocity_1e5_m_per_s": 3.11, "resistivity_times_mean_free_path_1e-16_ohm_m2": 16.6, "lowest_plasma_frequency_eV": 2.94, "highest_plasma_frequency_eV": 3.97, "resistivity_times_mean_free_path_along_best_axis_1e-16_ohm_m2": 12.4, "resistivity_times_mean_free_path_along_worst_axis_1e-16_ohm_m2": 19.9, "spin_polarisation_of_current_percent": -27}, "structure": {"cell": {"a": 5.472, "c": 2.982}, "sites": [["U", "1a", 0, 0, 0], ["Ru", "3g", 0.5, 0, 0.5], ["B", "2c", "1/3", "2/3", 0]], "relaxed_in": "r²SCAN", "starting_structure": "a calculated one from the Materials Project"}, "ground_state": {"method": "r²SCAN", "program": "dft", "energy_above_hull_meV_per_atom": 0, "magnetic_order": "ferromagnetic"}, "notes_on_the_results": {"notes": ["The plasma frequency is 2.94 eV in the ab plane and 3.97 along c, with a root mean square of 3.32.", "The resistivity times λ is 19.9 × 10⁻¹⁶ Ω m² in the ab plane and 12.4 along c, with a harmonic mean of 16.6.", "The mean plasma frequency is 2.01 eV for the majority spin and 2.64 eV for the minority spin, which add in squares. In these sums the two spins have 0.39 and 0.17 states per eV and atom, with root-mean-square velocities of 2.26 and 4.45 × 10⁵ m/s. With one relaxation time, the current's spin polarisation is 27%, in favour of the minority spin.", "The remaining notes are on the crystal's structure and ground state.", "The ground state's moments on uranium are the spins alone, without the orbital moments that spin–orbit coupling brings. The real moments on uranium, and their order, may be quite different, and in many such metals they vanish.", "Spin–orbit coupling takes the ground state's density of states at the Fermi level from 0.54 to 0.43 per eV per atom."]}, "run_times": {"this_property": ["r²SCAN single point with band energies (6 atoms, 1,700 k-points, bands at 108 k-points, spin-polarised): 61 s on 4 vCPUs (AMD EPYC).", "r²SCAN single point with band energies, 2 runs (6 atoms, 1,700 k-points, spin-polarised): 17 s (bands at 320 k-points) and 20 s (bands at 228 k-points) on 16 vCPUs (AMD EPYC).", "BoltzTraP2, band interpolation and Boltzmann transport, 2 runs (6 atoms, 19 bands): 8 s (108 irreducible k-points) and 10 s (228 irreducible k-points) on 4 vCPUs (AMD EPYC).", "Together these used 15 vCPU-minutes."]}}